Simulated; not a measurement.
{"formula": "TiTa2Si", "space_group": "Cmcm", "property": "relaxed structure and formation energy", "method": {"name": "r²SCAN", "program": "dft", "known_error": "On alloys and other crystals with few anions or none in our tests, it missed measured formation enthalpies by 0.05 eV per atom and volumes by 1.5% on average. Its competing phases and elements may have used any of our builds. Put on one zero, their energies agreed within 0.13 meV per atom in nine of ten, but about one magnetic run in fifty ended in another state."}, "notes": ["A learned potential took the relaxation's first steps, and DFT finished it. No distortion of lower symmetry was looked for, except any that an order of spins or orbitals brings, so the crystal may be unstable against one.", "The values with spin–orbit coupling rest on a further run, with no atom moved. All the others leave it out.", "The hull is built from a list of measured and predicted phases of these elements, in the same method. Most of those were relaxed by a learned potential and then loosely by DFT, which in a few left the potential's cell as it was.", "In our tests the cohesive energies of 22 transition metals missed by 0.4 eV per atom on average, and a compound carries its elements' errors in proportion.", "The states at the Fermi level are averaged over about 0.1 eV.", "The formation energy is relative to ω-Ti (lower in r²SCAN than its usual form), bcc Ta and diamond Si.", "Our list of phases has no other structure of this formula, so none was compared."], "structure": {"cell": {"a": 3.457, "b": 9.706, "c": 8.026}, "sites": [["Ti", "4c", 0, 0.0506, 0.25], ["Ta", "8f", 0, 0.3608, 0.0468], ["Si", "4c", 0, 0.7591, 0.25]], "relaxed_in": "r²SCAN", "before_relaxation": {"source": "a calculated one from the Alexandria database", "space_group": "Cmcm", "cell": {"a": 3.461, "b": 9.719, "c": 8.081}, "sites": [["Ti", "4c", 0, 0.0506, 0.25], ["Ta", "8f", 0, 0.3614, 0.0455], ["Si", "4c", 0, 0.7602, 0.25]]}}, "values": {"formation_energy_eV_per_atom": -0.418, "energy_above_hull_meV_per_atom": 98, "cohesive_energy_eV_per_atom": 6.73, "band_gap_eV": 0.0, "states_at_fermi_level_per_eV_per_atom": 0.57, "unenhanced_sommerfeld_coefficient_mJ_per_K2_per_mol_of_atoms": 1.35, "density_g_per_cm3": 10.8, "volume_Å3_per_atom": 16.83, "magnetic_order": "none", "formation_energy_with_spin_orbit_eV_per_atom": -0.422, "band_gap_with_spin_orbit_eV": 0.0, "states_at_fermi_level_with_spin_orbit_per_eV_per_atom": 0.61, "dimensions_of_bonding": 3, "is_polar": false, "nearest_neighbours_Å": {"Ta–Si": 2.57, "Ti–Si": 2.66}, "neighbours": {"Ti": "3 Si (2 at 2.66 and 1 at 2.83 Å), 10 Ta (4 at 3.01, 4 at 3.07 and 2 at 3.42 Å) and 2 Ti at 3.46 Å", "Ta": "3 Si (2 at 2.57 and 1 at 2.65 Å), 6 Ta (3 at 2.80 to 2.86 and 3 at 3.26 to 3.46 Å) and 5 Ti (2 at 3.01, 2 at 3.07 and 1 at 3.42 Å)", "Si": "6 Ta (4 at 2.57 and 2 at 2.65 Å) and 3 Ti (2 at 2.66 and 1 at 2.83 Å)"}, "shortest_distances_of_other_pairs_Å": {"Si–Si": 3.46}, "lowest_mixture_of_other_formulas": [{"formula": "Ta3Si", "space_group": "P4_2/n", "share_of_atoms": 0.4, "formation_energy_eV_per_atom": -0.482, "structure_is_from": "the Materials Project"}, {"formula": "Ti5Si3", "space_group": "P6_3/mcm", "share_of_atoms": 0.4, "formation_energy_eV_per_atom": -0.802, "structure_is_from": "the Materials Project"}, {"formula": "Ta", "space_group": "P-42_1m", "share_of_atoms": 0.2, "formation_energy_eV_per_atom": -0.01, "lies_below_the_elements_reference": true, "structure_is_from": "the Materials Project"}], "energy_above_that_mixture_meV_per_atom": 98}, "notes_on_the_results": {"notes": ["No lower state came from starting with parallel or opposed spins."]}, "run_times": {"relaxation_and_ground_state": ["The learned potential PET-MAD, first guess at the structure, which DFT may not use (8 atoms): 13 s on 4 vCPUs (Intel Xeon).", "r²SCAN single point, 8 runs (8 atoms): from 6 s (240 k-points, light settings) to 15 s (240 k-points, spin-polarised, light settings) on 4 vCPUs, summing to 87 s.", "r²SCAN single point, 4 runs (16 atoms, spin-polarised, light settings): from 7 s (120 k-points) to 13 s (144 k-points) on 16 vCPUs (AMD EPYC), summing to 40 s.", "r²SCAN relaxation (8 atoms, 288 k-points, 7 steps): 12 s on 16 vCPUs (AMD EPYC).", "r²SCAN single point with band energies (8 atoms, 384 k-points, bands at 292 k-points): 8 s on 16 vCPUs (AMD EPYC).", "r²SCAN single point with density of states (8 atoms, 144 k-points, 1,152-point k-mesh for the density of states): 9 s on 4 vCPUs (AMD EPYC).", "r²SCAN+SOC single point with density of states (8 atoms, 144 k-points, 1,152-point k-mesh for the density of states): 12 s on 16 vCPUs (AMD EPYC).", "Together these used 26 vCPU-minutes."]}}